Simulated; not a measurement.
{"formula": "BaV2As2", "space_group": "I4/mmm", "property": "optical response and colour of a metal", "method": {"name": "r²SCAN", "program": "dft", "known_error": "In our tests on 21 metals, its reflectance near 633 nm missed the measured one by 4 percentage points in the median, but by 19 to 28 in copper, TiN and AuAl₂, and in an earlier test by 38 in VN."}, "notes": ["The spectrum is that of independent particles, without local fields or spin–orbit coupling. The free electrons' damping isn't calculated, but taken as 0.1 eV. The transitions between bands are smeared by 0.1 eV, and their lifetimes, which would smooth peaks and dips, are left out.", "A reflectance is a flat surface's at normal incidence, and the colour is that of its mirror reflection in daylight. They and ε are means over polarisations. The film is free-standing and has that mean ε, and the sunlight is AM1.5G. The sphere is far smaller than the wavelength, and a value for a range is a mean over photon energy. The dip is the lowest clear local minimum from 390 to 750 nm, and its place is only rough.", "These are the figures of the magnetic order that is given, and can change much with that order. The plasma energy and colour can be far off if the moments are false.", "The lowest plasmon is taken as the first energy at which ε₁ rises through zero with an ε₂ under 2, or under 5 if that zero is sharp. The strongest peak of energy loss can lie far higher. Over 8 eV ε₁ often grazes zero, so the plasmon can be many eV wide, and another zero could have counted. Its energy hasn't been tested against measurement.", "The remaining notes are on the crystal's structure and ground state.", "r²SCAN's large moments on V made several metals' volumes over 5% too large in our tests."], "caution": "The crystal's structure or ground state is in some doubt; see the notes after the results.", "values": {"unscreened_plasma_energy_of_free_electrons_eV": 2.73, "least_unscreened_plasma_energy_over_polarisations_eV": 1.79, "polarisation_of_plasmon_and_onset": "across c", "lowest_plasmon_eV": 11.64, "interband_onset_eV": null, "reflectance_percent": {"450 nm": 35, "550 nm": 32, "633 nm": 29, "650 nm": 31}, "permittivity_at_633_nm": {"ε1": 4.5, "ε2": 6.6}, "dip_in_reflectance": {"wavelength_nm": 610, "reflectance_percent": 28}, "interband_ε2": {"0.5 eV": 16, "0.75 eV": 13, "1 eV": 13, "1.25 eV": 10, "1.5 eV": 9.7, "2 eV": 6.3, "3 eV": 9.4, "5 eV": 10}, "colour_CIELAB": {"L*": 63, "a*": -3, "b*": -4, "C*": 5}, "sunlight_absorbed_by_an_opaque_piece_percent": 62, "daylight_through_a_10_nm_film_percent": 47, "width_of_hyperbolic_range_eV": 0.0, "absorption_of_a_small_sphere_in_water_um2_per_um3": {"400 to 700 nm": 14, "700 to 1350 nm": 8.7}, "mean_interband_ε2_from_800_to_2500_nm": 12}, "structure": {"cell": {"a": 3.998, "c": 13.9}, "sites": [["Ba", "2a", 0, 0, 0], ["V", "4d", 0, 0.5, 0.25], ["As", "4e", 0, 0, 0.3608]], "relaxed_in": "r²SCAN", "starting_structure": "a calculated one from the Alexandria database"}, "ground_state": {"method": "r²SCAN", "program": "dft", "energy_above_hull_meV_per_atom": 0, "magnetic_order": "antiferromagnetic"}, "notes_on_the_results": {"notes": ["The free electrons' plasma energy is 2.73 eV (3.1 across c and 1.8 along c). The plasmon is given for light polarised across c, where the crystal conducts best. That polarisation's ε₁ first rises through zero at 0.86 eV, but with an ε₂ of 13 that is too damped to count as a plasmon. The lowest zero that is sharp, or has little loss, is the plasmon at 11.64 eV.", "Up to 8 eV, the mean ε₂ of the transitions between bands has local peaks of 9.7 at 2.7 eV and 10 at 5.0 eV. For light polarised across c, the ε₂ of the transitions between bands is already over 1 at 0.3 eV, the lowest energy that is looked at, so no onset is given. A clear window, in which it stays under 1 just above the plasmon, is looked for only where the plasmon lies under 5 eV.", "At 633 nm, depending on the polarisation, it reflects 30% across c and 27% along c, a contrast of 3 points.", "Between 0.5 and 5 eV, a small sphere of it in water absorbs with its most prominent peak at 1.88 eV, where its cross-section for each volume is 14 μm² per μm³ and ε is 1.8 + 8.4i for the polarisation that absorbs most. By 5 eV that cross-section has risen further, to 45. The sphere's plasmon needs ε₁ near −3.5 and a small ε₂.", "From 5.55 eV to 6.68 eV, ε₁ is negative for one polarisation and positive for another, and that is the widest of several such stretches. But to count as hyperbolic it has to be larger in size than ε₂ in both, and no such range is 0.05 eV wide. Within that stretch it comes nearest at 6.12 eV, where ε is 2.4 + 5.9i across c and −2.6 + 7.4i along c.", "The remaining notes are on the crystal's structure and ground state.", "Only some starts reach its moments, and DFT often gives such a metal moments that the real one lacks, so this one's may not be real."]}, "run_times": {"this_property": ["r²SCAN single point with independent-particle optics (10 atoms, 512 k-points, 128-point k-mesh for the optics, 161 bands, k·p interpolation between the k-points, spin-polarised): 37 s on 16 vCPUs (AMD EPYC)."]}}